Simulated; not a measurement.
{"formula": "Nb2RhPt9", "space_group": "P4/mmm", "property": "Bader charges", "method": {"name": "r²SCAN, with Bader's analysis of the density", "program": "our DFT code", "known_error": "In our tests on over 100 crystals, our DFT code's and VASP's mean charges of an element differed by 0.01 e in the median, and by about 0.3 e at most, in perchlorates, where our DFT code's match a calculation with all the electrons."}, "notes": ["Sites are numbered by element in the order of the structure's list, and are given only where an element's atoms differ by 0.05 e or more.", "A Bader charge is not an oxidation state: in a salt it's usually smaller, and in an alloy it also counts how the atoms share the space.", "Our own script averages the atoms' charges, and gives any maximum of the density on a bond between two like atoms of a non-metal or metalloid to those atoms.", "Electrons between the atoms, as in an electride, count as an atom's unless the density has a maximum there.", "The values leave out spin–orbit coupling.", "The remaining notes are on the crystal's structure and ground state.", "The magnetic orders were compared without spin–orbit coupling, which is strong on Rh, and can change which is lowest."], "caution": "The crystal's structure or ground state is in some doubt; see the notes after the results.", "values": {"mean_charges_e": {"Nb": 1.72, "Rh": 0.16, "Pt": -0.4}, "charges_of_unlike_sites_e": {"Pt1": -0.17, "Pt2": -0.52, "Pt3": -0.5, "Pt4": -0.35}, "mean_basin_volumes_Å3": {"Nb": 11.5, "Rh": 14.2, "Pt": 16.4}}, "structure": {"cell": {"a": 3.967, "c": 11.769}, "sites": [["Nb", "2g", 0, 0, 0.3244], ["Rh", "1a", 0, 0, 0], ["Pt", "1c", 0.5, 0.5, 0], ["Pt", "2e", 0, 0.5, 0.5], ["Pt", "2h", 0.5, 0.5, 0.3347], ["Pt", "4i", 0, 0.5, 0.1698]], "relaxed_in": "r²SCAN", "starting_structure": "a calculated one from the Alexandria database"}, "ground_state": {"method": "r²SCAN", "program": "our DFT code", "energy_above_hull_meV_per_atom": 65, "magnetic_order": "antiferromagnetic"}, "notes_on_the_results": {"notes": ["The remaining notes are on the crystal's structure and ground state.", "Only some starts reach its moments, and DFT often gives such a metal moments that the real one lacks, so this one's may not be real."]}, "run_times": {"this_property": ["Our DFT code, r²SCAN single point with Bader charges (24 atoms, 400 k-points, spin-polarised): 55 s on 16 vCPUs (AMD EPYC)."]}}